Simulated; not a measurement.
{"material": "amorphous SiO₂/largely crystalline HfO₂ with an oxide layer of 50% Ce and 50% W", "family": "dipole layers between amorphous silica and largely crystalline hafnia", "design": {"dopant": "Ce", "codopant": "W", "share": 50}, "added_cations_1e14_per_cm2": {"Ce": 3.63, "W": 3.63}, "method": "Learned potentials made this structure. NEP89 quenched the two films, and PET-MAD relaxed them, and then, with every mass set to 25 u, melted the middle of the stack at 5000 K, held it at 3200 K for 4.5 ps, cooled it to 1400 K in 9 ps and then to 100 K, and relaxed it. r²SCAN at 500 eV (PAW, Γ point, dipole correction) then relaxed it for up to 12 steps, towards 0.12 eV/Å. Atoms tagged 0 stayed where the potentials put them, and those tagged 2 moved as one body. The undoped stacks' and crystalline oxides' values were calculated beforehand in the DFT code, with the same PAW files. A threshold shift is the vacuum step of a blank, which is the same stack with a layer of HfO₂, less this stack's.", "check_against_measurements": "This method missed its check: for six elements, differences between mean shifts were 0.32 V off, where 0.25 was allowed and predicting no change gives 0.44. That supports a large change's direction, and not its size. The other quantities are unchecked. No measured shift was compared for Ce. No measured shift was compared for W.", "limits": "There is no silicon channel, gate metal or fixed charge, and the layer was put at the interface by hand. The potentials have no explicit long-range electrostatics. PET-MAD's energies favour large dipoles more than r²SCAN's do, so it probably exaggerates differences between layers. The slab's free faces can set its gap. The melt's height is fixed by an assumed volume for each oxide, which the added thickness mostly repeats.", "note": "This is one small glass. Its step scatters from glass to glass by 0.6 to 1.2 V, depending on the layer, so only the mean of many is a prediction. A state's shares are as the DFT code divides it among the atoms, and another division would give other shares.", "zero_of_the_shifts": "The blank only adds HfO₂ to HfO₂, which should shift nothing, yet its vacuum step lies 0.26 ± 0.05 V from that of the stack with no layer, for an unknown cause. So the zero of these shifts is unsure by about that much, and those from the blank were mostly more negative than the measured ones.", "threshold_shift_of_all_cells_V": {"mean": -0.465, "standard_error": 0.059, "cells": 124, "mean_from_the_stack_with_no_layer": -0.196}, "r2SCAN": {"vacuum_step_hafnia_less_silica_eV": -1.529, "slab_gap_eV": 1.757, "highest_filled_state_shares": {"O": 0.95, "Si": 0.0, "Hf": 0.05, "Ce": 0.0, "W": 0.0}, "lowest_empty_state_shares": {"O": 0.03, "Si": 0.0, "Hf": 0.0, "Ce": 0.96, "W": 0.0}, "threshold_shift_V": -0.116, "largest_force_left_eV_per_angstrom": 0.07, "dopants": {"Ce": {"effective_coordination_number": 4.8, "oxygen_bond_angstrom": 2.21, "share_of_its_oxygens_on_Si": 0.29, "share_of_its_oxygens_on_Hf": 0.38}, "W": {"effective_coordination_number": 4.39, "oxygen_bond_angstrom": 1.821, "share_of_its_oxygens_on_Si": 0.11, "share_of_its_oxygens_on_Hf": 0.39}}, "Si_O_Si_bridges": 44, "oxygens_on_one_Si": 8, "O_O_bonds": 0}, "structure_from_the_learned_potentials": {"cell_angstrom": [10.5, 10.5, 30.0], "elements": "O O O O O O Si Si Si O O O Si O Si Si Si Si O O O O O Si O O O Si O O Si O O O Si O O O Si O O Si O O O O O Si Si O Si O O O O O Si O O Si O Si O Si Si Si O O Si O O O O Hf Hf O Hf Hf O O Hf O O O Hf O O O O O O O Hf O Hf O O O O O Hf Hf O O O Hf Hf Hf O Hf O Hf O O O Hf O Hf O O O O O Hf O O O O O Hf O O Hf O Hf O O O Hf O O Hf Hf O O O O O O Ce O O O O O W O Ce O O O O Ce W O O Ce W O O W O", "tags": "1100110000001101000110000111010110110110110000010000101110000101010101111222211212222121212221212122212221121111211212122121111222121111111122121111111111111111111111111111", "positions_angstrom": [[0.617, 5.621, 12.018], [3.032, 5.501, 10.674], [2.245, 6.961, 5.843], [9.739, 0.756, 5.056], [2.916, 2.666, 11.029], [7.491, 10.135, 9.683], [4.377, 3.445, 6.624], [8.325, 4.834, 6.405], [2.793, 5.748, 6.771], [3.972, 4.904, 5.992], [1.731, 2.239, 8.695], [9.006, 8.667, 5.384], [5.304, 10.343, 11.983], [4.33, 9.15, 12.441], [6.05, 4.673, 8.633], [8.0, 0.157, 11.162], [5.438, 9.182, 6.461], [8.047, 7.608, 6.181], [8.058, 1.578, 6.827], [0.504, 3.787, 10.254], [3.535, 7.954, 10.289], [2.16, 9.079, 7.594], [0.265, 2.458, 6.633], [9.608, 6.411, 8.416], [4.755, 3.789, 8.185], [7.081, 3.885, 9.616], [2.608, 7.199, 12.651], [0.498, 10.22, 11.085], [3.973, 8.956, 5.785], [8.801, 4.194, 11.646], [6.451, 1.424, 6.705], [7.895, 1.784, 11.132], [6.223, 3.693, 12.036], [10.213, 9.863, 7.264], [10.099, 4.894, 10.991], [0.738, 1.294, 10.968], [1.187, 9.284, 5.186], [5.404, 5.957, 9.448], [8.946, 10.306, 15.978], [9.506, 5.06, 7.517], [9.521, 6.017, 9.964], [2.238, 5.713, 12.135], [5.422, 9.258, 8.104], [1.712, 4.614, 7.243], [3.032, 2.526, 6.511], [6.487, 8.022, 6.054], [5.645, 2.652, 5.993], [3.841, 6.48, 9.624], [9.346, 2.083, 5.967], [3.34, 6.514, 8.084], [2.411, 8.58, 6.058], [6.914, 4.845, 7.252], [6.891, 10.022, 12.187], [8.411, 7.38, 7.79], [0.506, 9.492, 9.671], [9.456, 10.098, 11.615], [1.512, 2.519, 10.262], [0.404, 7.352, 8.187], [8.251, 6.157, 5.468], [1.647, 2.975, 7.265], [6.047, 0.08, 5.901], [3.024, 8.48, 11.771], [5.942, 1.275, 8.238], [7.499, 3.373, 11.11], [10.173, 9.781, 5.642], [5.98, 10.412, 9.11], [8.738, 3.546, 5.483], [5.03, 0.14, 10.404], [0.667, 8.96, 8.207], [9.333, 0.606, 17.35], [1.747, 9.506, 11.852], [5.006, 1.099, 12.948], [2.957, 0.399, 14.719], [2.068, 4.455, 23.411], [9.065, 4.449, 23.417], [0.316, 0.313, 23.12], [0.322, 7.038, 24.513], [7.304, 8.067, 20.835], [5.635, 9.414, 21.033], [7.32, 5.564, 23.132], [9.165, 0.193, 19.463], [7.32, 0.315, 23.126], [5.571, 5.895, 24.944], [0.301, 3.035, 22.928], [3.818, 1.785, 24.512], [0.258, 4.142, 19.145], [2.066, 0.645, 24.93], [7.291, 1.007, 19.355], [5.565, 3.083, 24.897], [10.347, 9.901, 15.204], [2.077, 8.338, 24.876], [3.836, 8.287, 22.924], [0.313, 1.787, 24.512], [2.114, 6.959, 20.934], [3.826, 7.04, 24.512], [3.666, 1.42, 19.264], [9.072, 8.336, 24.89], [9.008, 6.881, 21.061], [2.072, 5.898, 24.936], [2.06, 3.085, 24.878], [5.572, 9.7, 23.408], [0.285, 8.073, 20.792], [9.068, 0.64, 24.937], [3.821, 0.315, 23.118], [5.576, 8.337, 24.887], [7.276, 2.599, 20.809], [5.354, 0.278, 19.21], [5.571, 4.449, 23.42], [5.377, 0.909, 17.268], [3.751, 2.734, 20.854], [1.93, 4.229, 21.261], [5.53, 5.261, 19.637], [5.563, 0.64, 24.935], [1.887, 0.544, 17.41], [3.634, 9.355, 19.149], [7.316, 1.786, 24.519], [5.484, 1.628, 20.903], [9.067, 9.699, 23.41], [5.562, 4.114, 21.294], [9.075, 5.893, 24.941], [3.826, 3.036, 22.931], [5.399, 4.422, 17.583], [3.824, 5.562, 23.127], [2.047, 0.197, 19.62], [1.941, 6.045, 17.502], [5.562, 6.845, 21.065], [0.379, 1.511, 19.235], [9.059, 3.083, 24.895], [7.314, 3.033, 22.934], [2.07, 9.704, 23.404], [9.072, 9.457, 21.294], [0.318, 5.561, 23.126], [3.895, 8.062, 20.746], [2.004, 1.645, 21.129], [0.309, 2.852, 20.844], [9.1, 1.663, 20.973], [7.155, 6.61, 19.227], [7.368, 4.088, 19.437], [2.106, 5.515, 19.556], [4.881, 3.047, 14.976], [0.316, 8.286, 22.927], [7.324, 7.04, 24.519], [8.999, 5.434, 19.666], [7.326, 8.284, 22.929], [3.916, 5.746, 15.64], [5.939, 8.846, 18.112], [3.713, 4.207, 19.496], [3.957, 6.675, 19.105], [0.242, 6.628, 19.23], [4.077, 7.789, 16.885], [10.379, 4.524, 16.274], [0.392, 9.437, 19.336], [2.188, 8.737, 16.185], [8.312, 8.81, 16.407], [8.179, 8.865, 19.1], [0.178, 6.142, 16.944], [2.733, 3.417, 16.897], [0.554, 2.553, 17.19], [0.77, 1.719, 15.427], [8.894, 6.395, 17.599], [7.74, 0.495, 15.182], [4.924, 9.052, 15.553], [4.259, 3.168, 12.566], [7.385, 7.792, 17.595], [9.171, 4.205, 21.292], [2.83, 4.624, 13.151], [5.535, 0.579, 15.3], [4.234, 4.135, 16.278], [2.108, 9.433, 21.279], [6.269, 6.84, 16.62], [1.624, 10.401, 15.729], [0.176, 7.147, 15.589]]}, "structure_after_r2SCAN": {"cell_angstrom": [10.5, 10.5, 30.0], "elements": "O O O O O O Si Si Si O O O Si O Si Si Si Si O O O O O Si O O O Si O O Si O O O Si O O O Si O O Si O O O O O Si Si O Si O O O O O Si O O Si O Si O Si Si Si O O Si O O O O Hf Hf O Hf Hf O O Hf O O O Hf O O O O O O O Hf O Hf O O O O O Hf Hf O O O Hf Hf Hf O Hf O Hf O O O Hf O Hf O O O O O Hf O O O O O Hf O O Hf O Hf O O O Hf O O Hf Hf O O O O O O Ce O O O O O W O Ce O O O O Ce W O O Ce W O O W O", "tags": "1100110000001101000110000111010110110110110000010000101110000101010101111222211212222121212221212122212221121111211212122121111222121111111122121111111111111111111111111111", "positions_angstrom": [[0.584, 5.621, 12.009], [2.998, 5.528, 10.658], [2.245, 6.961, 5.843], [9.739, 0.756, 5.056], [2.854, 2.709, 11.062], [7.472, 10.131, 9.7], [4.377, 3.445, 6.624], [8.325, 4.834, 6.405], [2.793, 5.748, 6.771], [3.972, 4.904, 5.992], [1.731, 2.239, 8.695], [9.006, 8.667, 5.384], [5.29, 10.366, 12.012], [4.325, 9.154, 12.453], [6.05, 4.673, 8.633], [7.986, 0.163, 11.171], [5.438, 9.182, 6.461], [8.047, 7.608, 6.181], [8.058, 1.578, 6.827], [0.459, 3.798, 10.23], [3.553, 7.973, 10.28], [2.16, 9.079, 7.594], [0.265, 2.458, 6.633], [9.608, 6.411, 8.416], [4.755, 3.789, 8.185], [7.058, 3.879, 9.633], [2.544, 7.244, 12.61], [0.48, 10.237, 11.072], [3.973, 8.956, 5.785], [8.766, 4.204, 11.659], [6.451, 1.424, 6.705], [7.895, 1.789, 11.13], [6.183, 3.63, 12.062], [10.213, 9.863, 7.264], [10.059, 4.896, 10.988], [0.693, 1.313, 10.947], [1.187, 9.284, 5.186], [5.397, 5.952, 9.457], [8.697, 10.56, 16.073], [9.506, 5.06, 7.517], [9.493, 6.024, 9.963], [2.2, 5.753, 12.106], [5.422, 9.258, 8.104], [1.712, 4.614, 7.243], [3.032, 2.526, 6.511], [6.487, 8.022, 6.054], [5.645, 2.652, 5.993], [3.84, 6.496, 9.619], [9.346, 2.083, 5.967], [3.34, 6.514, 8.084], [2.411, 8.58, 6.058], [6.914, 4.845, 7.252], [6.875, 10.068, 12.217], [8.411, 7.38, 7.79], [0.488, 9.49, 9.67], [9.445, 10.102, 11.619], [1.473, 2.537, 10.252], [0.404, 7.352, 8.187], [8.251, 6.157, 5.468], [1.647, 2.975, 7.265], [6.047, 0.08, 5.901], [3.019, 8.515, 11.747], [5.942, 1.275, 8.238], [7.471, 3.366, 11.127], [10.173, 9.781, 5.642], [5.967, 10.416, 9.117], [8.738, 3.546, 5.483], [5.027, 0.165, 10.427], [0.667, 8.96, 8.207], [9.096, 0.854, 17.445], [1.765, 9.565, 11.819], [4.928, 1.107, 12.992], [2.695, 0.634, 14.78], [1.837, 4.737, 23.512], [8.834, 4.731, 23.518], [0.086, 0.596, 23.22], [0.091, 7.321, 24.613], [7.074, 8.341, 20.945], [5.406, 9.689, 21.124], [7.089, 5.846, 23.233], [8.925, 0.469, 19.574], [7.089, 0.597, 23.227], [5.34, 6.177, 25.044], [0.07, 3.318, 23.029], [3.587, 2.068, 24.613], [0.031, 4.422, 19.228], [1.836, 0.928, 25.03], [7.055, 1.289, 19.459], [5.334, 3.365, 24.997], [10.1, 10.176, 15.293], [1.846, 8.621, 24.976], [3.605, 8.57, 23.024], [0.082, 2.069, 24.612], [1.891, 7.236, 21.019], [3.596, 7.323, 24.612], [3.44, 1.694, 19.372], [8.841, 8.618, 24.99], [8.78, 7.158, 21.171], [1.842, 6.181, 25.036], [1.829, 3.368, 24.979], [5.341, 9.983, 23.508], [0.054, 8.351, 20.895], [8.837, 0.923, 25.038], [3.59, 0.597, 23.218], [5.346, 8.619, 24.988], [7.042, 2.874, 20.916], [5.122, 0.549, 19.32], [5.34, 4.732, 23.52], [5.137, 1.124, 17.361], [3.519, 3.006, 20.959], [1.688, 4.514, 21.351], [5.311, 5.519, 19.731], [5.332, 0.922, 25.035], [1.651, 0.857, 17.499], [3.39, 9.622, 19.249], [7.085, 2.069, 24.62], [5.251, 1.9, 21.016], [8.836, 9.982, 23.51], [5.345, 4.388, 21.391], [8.844, 6.175, 25.042], [3.595, 3.318, 23.031], [5.151, 4.613, 17.674], [3.593, 5.845, 23.228], [1.809, 0.479, 19.719], [1.729, 6.415, 17.603], [5.327, 7.113, 21.163], [0.132, 1.786, 19.34], [8.828, 3.366, 24.995], [7.083, 3.316, 23.034], [1.839, 9.987, 23.504], [8.836, 9.737, 21.388], [0.087, 5.844, 23.227], [3.666, 8.34, 20.852], [1.768, 1.925, 21.23], [0.075, 3.133, 20.942], [8.865, 1.941, 21.082], [6.934, 6.874, 19.348], [7.144, 4.355, 19.529], [1.885, 5.794, 19.647], [4.602, 3.175, 15.072], [0.085, 8.568, 23.027], [7.093, 7.323, 24.619], [8.766, 5.717, 19.777], [7.095, 8.567, 23.029], [3.699, 5.939, 15.731], [5.69, 9.089, 18.23], [3.49, 4.493, 19.616], [3.743, 6.948, 19.196], [0.009, 6.912, 19.334], [3.807, 8.019, 17.033], [10.215, 4.833, 16.374], [0.16, 9.71, 19.443], [1.933, 9.038, 16.342], [8.025, 9.082, 16.486], [7.946, 9.131, 19.197], [-0.043, 6.458, 17.047], [2.469, 3.711, 17.047], [0.284, 2.828, 17.287], [0.508, 2.006, 15.525], [8.67, 6.686, 17.697], [7.506, 0.77, 15.266], [4.623, 9.254, 15.657], [4.189, 3.197, 12.618], [7.144, 8.048, 17.709], [8.939, 4.486, 21.385], [2.804, 4.695, 13.154], [5.3, 0.765, 15.392], [3.99, 4.33, 16.368], [1.88, 9.714, 21.376], [6.021, 7.06, 16.775], [1.37, 10.679, 15.829], [-0.061, 7.458, 15.691]]}, "run_times": ["melt and quench of 2 cells with the learned potential PET-MAD, 64 runs (172 atoms): 3,196 to 5,453 s each on 4 vCPUs (AMD EPYC).", "r²SCAN relaxation, 128 runs (172 atoms): 432 to 8,788 s each on 16 vCPUs (AMD EPYC, Intel Xeon).", "HSE06 single point, 4 runs (172 atoms): 599 to 1,943 s each on 16 vCPUs (AMD EPYC, Intel Xeon)."]}